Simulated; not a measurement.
{"material": "amorphous La₅₁Ti₃₂Al₁₇ oxide", "family": "optical oxide films and glasses", "design": {"base": "La", "second": "Al", "second_percent": 17, "third": "Ti", "third_percent": 32, "fourth": null, "fourth_percent": 0}, "nominal_atomic_percent": {"Al": 6.39, "La": 19.17, "O": 62.41, "Ti": 12.03}, "method": "One cell of this glass, which learned potentials quenched from the melt and DFT then relaxed. One cell's values scatter about the glass's. Springs kept the hot anions from pairing. So fast a quench leaves more disorder than a real glass has, and the composition may really crystallise or unmix. VASP then calculated the cells in r²SCAN+rVV10 at one k-point, without spin. A cell counts as relaxed if no force is over 0.15 eV/Å. A learned potential proposes how the ions follow a strain or a field, and directions in which it slides are pinned. That can leave one cell's modulus a fifth too high. The moduli are Voigt's averages, an upper bound. Neighbours are counted within 1.32 times the cation's usual distance to its three nearest anions, and their means are over the cations. The mean bond length averages each kind of bond's median. The formation energy is from the elements' crystals and molecules, whose runs had their own cutoff and k-meshes, with no correction. The electrons' responses are plain r²SCAN's. The spectrum is of independent electrons on a finer mesh, with the empty bands raised by HSE06's shift. Tauc's line is fitted where α is 30,000 to 200,000 per cm, and no gap is given where it ends well below the cells' lowest transitions. The index is at 633 nm, from ε∞ in a finite field, with that spectrum's dispersion.", "check_against_measurements": {"summary": "Against measurements on dense films and bulk glasses of oxides and oxynitrides, this method's mean error, and its root-mean-square error in a change, were: density 1% low and 5% (45 cases); Young's modulus 18% low and 21% (29 cases); index 1% high and 3% (34 cases); dielectric constant κ 3% low and 37% (76 cases); Tauc gap 13% low and 23% (31 cases, and 1 with no value). Over amorphous materials of all sorts, they were 1% high and 2% for 50 bond lengths, and 1% high and 13% for 53 coordination numbers. No formation energy or thermal conductivity was compared.", "properties": {"density": {"bar": "met", "least_change_taken_as_resolved": "12%"}, "Young's modulus": {"bar": "missed, with an error in a change of 21% (23% among films), against a bar of 11% and 64% for predicting no change", "least_change_taken_as_resolved": "26%"}, "refractive index": {"bar": "missed, with an error in a change of 4.1% among films, against a bar of 3.5% and 19% for predicting no change", "least_change_taken_as_resolved": "7%"}, "dielectric constant κ": {"bar": "missed, with an error in a change of 37% (45% among films), against a bar of 15% and 90% for predicting no change", "least_change_taken_as_resolved": "57%"}, "Tauc gap": {"bar": "missed, with an error in a change of 23%, against a bar of 9% and 39% for predicting no change", "least_change_taken_as_resolved": "26%"}, "mean bond length": {"bar": "missed, with an error in a change of 2.7% among films, against a bar of 2% and 22% for predicting no change", "least_change_taken_as_resolved": "4%"}, "mean coordination number": {"bar": "missed, with an error in a change of 13% (15% among films), against a bar of 10% and 69% for predicting no change", "least_change_taken_as_resolved": "17%"}}}, "known_limit": "In the comparison with measurements, five of nine films with much La or Zr had a calculated κ of 1.6 to 1.8 times the measured one, though two of LaLuO₃ had a third too little. So a rise in κ that comes from adding either may not be real.", "atoms_in_the_cell": {"Al": 6, "La": 20, "O": 63, "Ti": 12}, "density_g_per_cm3": 5.307, "youngs_modulus_gpa": 85.731, "mean_coordination": 6.237, "mean_bond_length_angstrom": 2.269, "formation_energy_ev_per_atom": -3.584, "bulk_modulus_gpa": 72.417, "shear_modulus_gpa": 32.905, "failures": [], "structure_from_the_learned_potential": {"cubic_cell_side_angstrom": 11.225, "positions_angstrom": {"Al": [[10.93, 0.149, 1.274], [5.354, 7.625, 3.103], [10.474, 4.32, 7.85], [5.39, 5.26, 5.016], [0.927, 0.146, 3.921], [7.95, 7.219, 4.436]], "La": [[5.176, 0.111, 10.464], [8.552, 2.439, 10.684], [4.752, 10.796, 3.959], [6.528, 1.397, 6.956], [10.544, 1.211, 6.724], [10.088, 9.901, 10.123], [8.669, 1.389, 3.14], [3.346, 5.427, 1.998], [7.183, 8.844, 8.413], [10.957, 7.943, 2.391], [2.925, 2.693, 4.699], [2.196, 8.095, 5.111], [10.123, 7.173, 6.853], [4.31, 3.797, 9.995], [1.296, 6.189, 10.198], [0.375, 3.428, 1.921], [2.45, 9.398, 0.471], [7.55, 9.168, 1.201], [8.405, 5.315, 1.838], [1.281, 1.766, 9.921]], "O": [[0.142, 7.044, 4.661], [2.752, 5.172, 8.601], [5.121, 7.742, 8.325], [7.162, 3.089, 8.778], [7.549, 10.413, 10.256], [8.344, 2.098, 5.581], [4.835, 8.93, 10.953], [0.951, 1.264, 5.286], [3.88, 6.157, 10.814], [9.366, 3.148, 1.445], [1.646, 7.186, 1.108], [4.656, 8.884, 5.601], [11.08, 1.064, 2.773], [2.61, 0.602, 3.473], [0.248, 11.047, 8.516], [5.266, 4.135, 1.021], [2.21, 1.99, 7.713], [5.414, 10.476, 7.916], [2.659, 2.991, 2.3], [2.768, 10.326, 6.839], [0.168, 9.712, 0.846], [4.857, 1.76, 3.057], [6.915, 1.899, 1.245], [5.733, 6.918, 1.5], [0.431, 8.9, 6.843], [1.084, 9.618, 3.698], [10.07, 3.541, 4.339], [8.382, 10.896, 7.2], [4.671, 4.345, 3.73], [9.157, 10.768, 1.637], [8.904, 4.186, 7.034], [0.096, 5.003, 6.439], [1.569, 0.627, 0.887], [2.787, 7.845, 7.531], [4.149, 10.898, 1.424], [10.597, 5.519, 2.546], [6.282, 6.637, 4.284], [3.647, 7.413, 3.298], [9.658, 7.34, 0.188], [1.163, 8.689, 9.682], [7.158, 7.439, 10.455], [3.736, 1.875, 11.19], [1.502, 4.63, 3.929], [5.394, 5.145, 8.402], [4.801, 1.711, 8.671], [8.203, 8.397, 5.725], [8.898, 5.819, 4.897], [2.931, 10.931, 9.328], [4.386, 1.198, 5.997], [7.005, 11.203, 4.753], [6.08, 9.184, 2.959], [4.043, 5.808, 6.015], [7.878, 6.306, 8.176], [1.476, 4.024, 11.096], [7.38, 3.661, 3.424], [10.692, 2.786, 8.615], [10.459, 5.719, 8.951], [6.546, 4.338, 6.033], [8.412, 4.908, 10.71], [9.822, 10.922, 4.793], [9.377, 8.221, 8.828], [10.468, 1.022, 10.986], [8.526, 7.649, 2.84]], "Ti": [[8.352, 10.271, 5.498], [8.891, 6.508, 9.958], [5.344, 7.24, 10.928], [3.475, 0.791, 7.678], [11.131, 5.194, 4.518], [3.925, 6.247, 7.766], [7.12, 4.684, 7.85], [3.139, 1.282, 1.658], [1.444, 9.655, 8.135], [5.882, 3.049, 2.329], [4.264, 9.142, 7.282], [8.436, 3.889, 5.183]]}}, "structure_relaxed_by_dft": {"cubic_cell_side_angstrom": 11.226, "positions_angstrom": {"Al": [[10.93, 0.147, 1.285], [5.35, 7.634, 3.103], [10.468, 4.31, 7.863], [5.401, 5.257, 5.011], [0.941, 0.15, 3.933], [7.943, 7.218, 4.451]], "La": [[5.177, 0.103, 10.465], [8.548, 2.43, 10.694], [4.749, 10.809, 3.954], [6.54, 1.403, 6.964], [10.551, 1.199, 6.734], [10.097, 9.903, 10.127], [8.672, 1.4, 3.149], [3.343, 5.425, 1.984], [7.188, 8.85, 8.415], [10.95, 7.936, 2.393], [2.929, 2.705, 4.698], [2.188, 8.076, 5.111], [10.115, 7.148, 6.858], [4.325, 3.79, 9.97], [1.315, 6.186, 10.191], [0.373, 3.407, 1.933], [2.453, 9.385, 0.478], [7.552, 9.149, 1.191], [8.416, 5.314, 1.842], [1.279, 1.771, 9.932]], "O": [[0.128, 7.044, 4.666], [2.764, 5.172, 8.591], [5.132, 7.751, 8.281], [7.145, 3.084, 8.786], [7.538, 10.422, 10.251], [8.37, 2.104, 5.591], [4.839, 8.922, 10.947], [0.957, 1.272, 5.295], [3.875, 6.162, 10.814], [9.361, 3.16, 1.451], [1.638, 7.183, 1.101], [4.634, 8.893, 5.553], [11.079, 1.054, 2.79], [2.61, 0.628, 3.476], [0.24, 11.031, 8.517], [5.271, 4.139, 1.004], [2.225, 2.011, 7.735], [5.424, 10.474, 7.887], [2.669, 3.015, 2.292], [2.771, 10.33, 6.844], [0.174, 9.719, 0.845], [4.841, 1.758, 3.029], [6.914, 1.906, 1.248], [5.743, 6.914, 1.509], [0.43, 8.873, 6.859], [1.117, 9.623, 3.706], [10.064, 3.544, 4.32], [8.376, 10.904, 7.196], [4.697, 4.336, 3.721], [9.161, 10.758, 1.643], [8.898, 4.205, 7.044], [0.08, 4.986, 6.442], [1.559, 0.654, 0.906], [2.797, 7.851, 7.528], [4.138, 10.903, 1.412], [10.608, 5.516, 2.547], [6.276, 6.643, 4.284], [3.64, 7.421, 3.281], [9.625, 7.349, 0.22], [1.174, 8.677, 9.69], [7.157, 7.443, 10.461], [3.71, 1.886, 11.177], [1.511, 4.635, 3.937], [5.404, 5.169, 8.407], [4.81, 1.699, 8.678], [8.191, 8.396, 5.744], [8.894, 5.817, 4.899], [2.936, 10.935, 9.334], [4.394, 1.22, 6.0], [7.016, 11.212, 4.731], [6.067, 9.196, 2.938], [4.046, 5.8, 5.999], [7.88, 6.315, 8.191], [1.463, 4.029, 11.105], [7.381, 3.659, 3.43], [10.659, 2.766, 8.623], [10.463, 5.71, 8.967], [6.547, 4.337, 6.041], [8.402, 4.915, 10.717], [9.834, 10.917, 4.798], [9.386, 8.209, 8.847], [10.468, 1.026, 11.003], [8.526, 7.66, 2.863]], "Ti": [[8.356, 10.27, 5.495], [8.894, 6.515, 9.971], [5.35, 7.23, 10.941], [3.479, 0.799, 7.679], [11.133, 5.183, 4.513], [3.934, 6.247, 7.747], [7.129, 4.686, 7.859], [3.149, 1.297, 1.648], [1.448, 9.643, 8.14], [5.874, 3.062, 2.334], [4.273, 9.142, 7.25], [8.435, 3.896, 5.184]]}}, "run_times": ["melt and quench on the learned potential PET-MAD-S 1.6 (with VASP's single points, to correct its pressure), 6 runs (101 to 104 atoms): 5,690 to 7,862 s each on 4 vCPUs (AMD EPYC, Intel Xeon).", "r²SCAN+rVV10 relaxation in VASP, 6 runs (101 to 104 atoms): 678 to 3,840 s each on 16 vCPUs (AMD EPYC, Intel Xeon).", "r²SCAN response to a field in VASP, 4 runs (101 to 104 atoms): 2,315 to 5,054 s each on 16 vCPUs (AMD EPYC, Intel Xeon).", "r²SCAN+rVV10 force constants in VASP, 4 runs (101 to 104 atoms): 953 to 1,773 s each on 16 vCPUs (AMD EPYC, Intel Xeon).", "r²SCAN+rVV10 elastic constants in VASP, 6 runs (101 to 104 atoms): 1,427 to 3,590 s each on 16 vCPUs (AMD EPYC, Intel Xeon).", "HSE06 levels in VASP, 4 runs (101 to 104 atoms): 304 to 617 s each on 16 vCPUs (AMD EPYC, Intel Xeon).", "r²SCAN optical spectrum in VASP, 4 runs (101 to 104 atoms): 1,102 to 1,531 s each on 16 vCPUs (AMD EPYC, Intel Xeon)."]}